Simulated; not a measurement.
{"formula": "La2YFe9", "space_group": "R-3m", "property": "orbital make-up of the electronic states", "method": {"name": "r²SCAN, with Löwdin's projections of the states", "program": "our DFT code", "known_error": "In our tests on 61 crystals, our DFT code and VASP agreed within 0.05 eV on a centre and 1 point on a share nine times in ten, but another choice of orbitals often changes a share by 10 to 60% of itself, and typically moves a centre by 0.1 eV, or by 0.3 for an early metal's d and 0.7 for a metal's p."}, "notes": ["Our DFT code projects the states on free atoms' orbitals, made orthogonal by Löwdin's method, and our own script averages over energy, so counts and shares are approximate.", "A shell's centre is the mean energy of the middle 80% of its filled states, over all its element's atoms, and its marks are the means around their 10% and 90% points. Its count includes its share of the bonds, so a formally empty shell has one too.", "Energies are from the Fermi level, and states are counted down to −12 eV, or −17 for La 5d and Y 4d. A shell may have gaps between its marks, so its centre is a mean and needn't be a level. Weight in a distant band can pull a mark far out, and the centre too.", "Densities of states are of both spins, and are converged to about 5%, except beside narrow peaks and in dips. Those at the Fermi level are averaged over about 0.1 eV, so beside a steep edge they take in its tail.", "The rest of the states lies in shells that aren't named, such as most elements' outer s, or in no orbital, as between the atoms. Most metals' empty p shells aren't projected on, so their neighbours' counts and shares take in part of that weight.", "The d shells of La and Y are wide enough to take in part of the neighbours' states, so their weight in the filled states and at the Fermi level can be too high.", "The f shell of La is empty in the free atom, so its count is mixed in from other states, and its weight in the filled states and at the Fermi level depends much on the projection.", "The remaining notes are on the crystal's structure and ground state.", "r²SCAN puts the magnetic metals Cr, Fe and Co too low in energy beside many of their compounds, so one that has been made can seem unstable, most of all where that element is among its competing phases.", "r²SCAN can give a metal moments that are too large, or that the real one lacks, and can choose the wrong order."], "structure": {"cell": {"a": 5.217, "c": 25.087}, "sites": [["La", "6c", 0, 0, 0.1414], ["Y", "3a", 0, 0, 0], ["Fe", "3b", 0, 0, 0.5], ["Fe", "6c", 0, 0, 0.3326], ["Fe", "18h", 0.1634, 0.8366, 0.4114]], "relaxed_in": "r²SCAN", "starting_structure": "a calculated one from the Alexandria database"}, "values": {"filled_shells": {"La 5d": {"electrons_per_atom": 2.8, "centre_eV": -2.16, "lower_mark_eV": -4.5, "upper_mark_eV": -0.5}, "La 4f": {"electrons_per_atom": 0.2, "centre_eV": -1.49, "lower_mark_eV": -3.5, "upper_mark_eV": -0.3}, "Y 4d": {"electrons_per_atom": 2.2, "centre_eV": -2.43, "lower_mark_eV": -4.8, "upper_mark_eV": -0.6}, "Fe 3d": {"electrons_per_atom": 6.7, "centre_eV": -2.53, "lower_mark_eV": -4.2, "upper_mark_eV": -0.8}}, "states_at_the_fermi_level_per_eV_per_atom": 0.75, "mean_states_per_eV_per_atom_in_ranges_from_the_fermi_level": {"−1.5 to 0 eV": 1.16, "−0.3 to 0 eV": 0.75, "0 to 0.3 eV": 0.79, "0 to 1.5 eV": 0.97}, "shares_at_the_fermi_level_percent": {"Fe 3d": 61, "La 5d": 12, "Y 4d": 5, "La 4f": 2, "the rest": 19}, "states_at_the_fermi_level_per_eV_per_atom_of_its_element": {"La 5d": 0.56, "La 4f": 0.091, "Y 4d": 0.48, "Fe 3d": 0.61}}, "ground_state": {"method": "r²SCAN", "program": "our DFT code", "energy_above_hull_meV_per_atom": 109, "magnetic_order": "ferromagnetic"}, "notes_on_the_results": {"notes": ["Within 1.5 eV of the Fermi level the density of states, per eV and atom and averaged over about 0.1 eV, is highest (1.80) at −1.25 eV. Within 1.5 eV of the Fermi level it is lowest (0.69) at −0.35 eV."]}, "run_times": {"this_property": ["Our DFT code, r²SCAN single point with density of states (12 atoms, 8×8×8 k-mesh, 15×15×15 k-mesh for the density of states, spin-polarised): 1.9 min on 16 vCPUs (AMD EPYC)."]}}